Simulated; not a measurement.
{"formula": "Gd2FeCo2", "space_group": "Immm", "property": "Bader charges", "method": {"name": "r²SCAN, with Bader's analysis of the density", "program": "our DFT code", "known_error": "In our tests on over 100 crystals, our DFT code's and VASP's mean charges of an element differed by 0.01 e in the median, and by about 0.3 e at most, in perchlorates, where our DFT code's match a calculation with all the electrons."}, "notes": ["A Bader charge is not an oxidation state: in a salt it's usually smaller, and in an alloy it also counts how the atoms share the space.", "Our own script averages the atoms' charges, and gives any maximum of the density on a bond between two like atoms of a non-metal or metalloid to those atoms.", "Electrons between the atoms, as in an electride, count as an atom's unless the density has a maximum there.", "The remaining notes are on the crystal's structure and ground state.", "r²SCAN puts the magnetic metals Cr, Fe and Co too low in energy beside many of their compounds, so one that has been made can seem unstable, most of all where that element is among its competing phases.", "r²SCAN can give a metal moments that are too large, or that the real one lacks, and can choose the wrong order."], "values": {"mean_charges_e": {"Gd": 1.25, "Fe": -0.46, "Co": -1.02}, "mean_basin_volumes_Å3": {"Gd": 18.6, "Fe": 18.0, "Co": 18.5}}, "structure": {"cell": {"a": 3.967, "b": 5.234, "c": 8.88}, "sites": [["Gd", "4i", 0, 0, 0.3016], ["Fe", "2b", 0, 0.5, 0.5], ["Co", "4g", 0, 0.262, 0]], "relaxed_in": "r²SCAN", "starting_structure": "a calculated one from the Alexandria database"}, "ground_state": {"method": "r²SCAN", "program": "our DFT code", "energy_above_hull_meV_per_atom": 63, "magnetic_order": "ferrimagnetic"}, "run_times": {"this_property": ["Our DFT code, r²SCAN single point with Bader charges (5 atoms, 1,080 k-points, spin-polarised): 2.8 min on 4 vCPUs (Intel Xeon)."]}}